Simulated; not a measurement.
{"formula": "HfMn4Al", "space_group": "F-43m", "property": "magnetic ordering temperature, exchange couplings and magnons", "method": {"name": "r²SCAN linear response, with a classical Monte Carlo", "program": "The DFT code and UppASD 6.0.2"}, "notes": ["The spins are turned slightly, with all the electrons free to relax, and the energy is mapped on E = −Σ J e·e over pairs of unit vectors, so a positive J favours parallel spins.", "The model leaves out anisotropy, which can hold a collinear order against a small gain.", "The Curie–Weiss temperature is much rougher than an ordering temperature, and can have the wrong sign where couplings compete.", "A coupling's neighbours are the number of such pairs that an atom of its first site has, on average.", "The values leave out spin–orbit coupling.", "The remaining notes are on the crystal's structure and ground state.", "r²SCAN can give a metal moments that are too large, or that the real one lacks, and can choose the wrong order."], "caution": "Some of these results are doubtful; see the notes after them.", "values": {"neel_temperature_K": null, "mean_field_temperature_K": null, "curie_weiss_temperature_K": -1650, "model_keeps_the_order": false, "magnon_bandwidth_meV": null, "mean_spins_with_what_they_induce_μB": {"Mn": 2.45}, "chief_couplings": [{"pair": "Mn–Mn", "distance_Å": 2.45, "neighbours": 3, "spins": "67% opposed", "J_meV": -112.1}, {"pair": "Mn–Mn", "distance_Å": 2.51, "neighbours": 1, "spins": "parallel", "J_meV": -51.3}, {"pair": "Mn–Mn", "distance_Å": 2.51, "neighbours": 2, "spins": "parallel", "J_meV": 6.9}, {"pair": "Mn–Mn", "distance_Å": 4.29, "neighbours": 4, "spins": "opposed", "J_meV": -10.2}, {"pair": "Mn–Mn", "distance_Å": 4.29, "neighbours": 8, "spins": "half opposed", "J_meV": -1.9}, {"pair": "Mn–Mn", "distance_Å": 4.96, "neighbours": 12, "spins": "67% opposed", "J_meV": {"from": -11.4, "to": 7.6}}, {"pair": "Mn–Mn", "distance_Å": 5.56, "neighbours": 2, "spins": "parallel", "J_meV": 5.0}, {"pair": "Mn–Mn", "distance_Å": 5.56, "neighbours": 2, "spins": "opposed", "J_meV": 3.3}, {"pair": "Mn–Mn", "distance_Å": 5.56, "neighbours": 2, "spins": "opposed", "J_meV": -0.9}, {"pair": "Mn–Mn", "distance_Å": 7.4, "neighbours": 1, "spins": "parallel", "J_meV": 18.8}, {"pair": "Mn–Mn", "distance_Å": 7.4, "neighbours": 2, "spins": "parallel", "J_meV": 6.4}, {"pair": "Mn–Mn", "distance_Å": 9.91, "neighbours": 2, "spins": "parallel", "J_meV": -7.7}, {"pair": "Mn–Mn", "distance_Å": 9.91, "neighbours": 10, "spins": "parallel", "J_meV": 0.2}]}, "structure": {"cell": {"a": 7.009}, "sites": [["Hf", "4a", 0, 0, 0], ["Mn", "16e", 0.6234, 0.6234, 0.6234], ["Al", "4c", 0.25, 0.25, 0.25]], "relaxed_in": "r²SCAN", "starting_structure": "a calculated one from the Alexandria database"}, "ground_state": {"method": "r²SCAN", "program": "dft", "energy_above_hull_meV_per_atom": 76, "magnetic_order": "antiferromagnetic"}, "notes_on_the_results": {"notes": ["In this calculation it is a metal.", "All of one atom's couplings add up to: Mn +176 meV. In such a sum each counts as positive where it favours this order. The model fades them out between 12 and 24 Å, and each sum is of the faded ones, though the chief couplings are given whole. Pairs that the crystal's symmetry relates have different couplings in this order, which no Heisenberg model on a rigid lattice would give. One cause may be that the order strains the cell, so that the pairs' lengths differ from those listed by up to 0.07 Å. The couplings are therefore averaged, and then add up to: Mn +148 meV. In the model, parallel spins lie 288 meV per spin above this order, with the structure held.", "Cooled in UppASD, the model ends in another collinear order, 13 meV per spin below this order. That gain is 14.8% of the cooled state's energy. In that state the Mn–Mn pairs at 2.45 Å that are opposed in this order have a mean cosine of −0.50, and the Mn–Mn pairs at 2.45 Å that are parallel in this order have a mean cosine of 0.00. That is for the averaged couplings. With those that were calculated, a small turn lowers this order's energy markedly, so a canted state or another order may lie lower.", "In a classical Monte Carlo (UppASD) the cooled state orders at 206 K, against 671 K in mean field. Since that state isn't the collinear order that was calculated, neither of its temperatures is given as a value. Couplings from small turns may not hold so far from the calculated order, so they suggest only that turning some spins would lower it.", "The response is on a k-mesh of 500 points, with a smearing of 0.1 eV.", "A metal's distant couplings converge slowly. In our test on 142 metals of up to 16 atoms, by the force theorem, a k-mesh 1.5 times as fine, with the couplings faded out by 36 Å, changed the mean-field temperature by a median 1%. It changed those stiffnesses and magnon speeds that we would give as values by a median 3%, and one in ten by over 14%, and it reversed the order's stability against small turns in 9 of the metals.", "The remaining notes are on the crystal's structure and ground state.", "In its magnetic order, a distortion strains the crystal by up to 1.0% and shifts atoms by up to 0.03 Å, which is averaged out in the structure that is given."]}, "run_times": {"this_property": ["r²SCAN single point (12 atoms, 96 k-points, spin-polarised, light settings): 19 s on 4 vCPUs (AMD EPYC).", "r²SCAN single point with exchange couplings (12 atoms, 500 k-points, spin-polarised): 22 min on 16 vCPUs (Intel Xeon).", "UppASD, classical Heisenberg Monte Carlo temperature scan with the model's ground state (8 spins and 10,768 couplings per cell, supercells of some thousands of spins): 18 min on 4 vCPUs (AMD EPYC).", "Together these used 7.0 vCPU-hours."]}}